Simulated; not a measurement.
{"formula": "TlSnAsTe3", "space_group": "P2_1/m", "property": "plasma frequency and Fermi velocity", "method": {"name": "r²SCAN+rVV10", "program": "The DFT code and BoltzTraP2 26.3.1", "known_error": "In our tests on 28 metals, its plasma frequencies missed the measured ones by 13% in the median and were mostly too high, most of all in the magnets Fe and FeSn, at 1.7 and 2.6 times the measured."}, "notes": ["BoltzTraP2 interpolated the bands from 384 irreducible k-points. The sums over the Fermi surface are at 300 K, without spin–orbit coupling. The plasma frequency is Drude's, unscreened. All electrons are taken to have one mean free path λ, which isn't calculated. Correlations that make electrons heavier are left out."], "caution": "Some of these results are doubtful; see the notes after them.", "values": {"plasma_frequency_eV": 1.05, "rms_fermi_velocity_1e5_m_per_s": 3.37, "resistivity_times_mean_free_path_1e-16_ohm_m2": 158, "lowest_plasma_frequency_eV": 0.79, "highest_plasma_frequency_eV": 1.16, "resistivity_times_mean_free_path_along_best_axis_1e-16_ohm_m2": 124, "resistivity_times_mean_free_path_along_worst_axis_1e-16_ohm_m2": 248}, "structure": {"cell": {"a": 8.533, "b": 4.305, "c": 11.272, "beta": 105.37}, "sites": [["Tl", "2e", 0.2255, 0.25, 0.2913], ["Sn", "2e", 0.6253, 0.25, 0.149], ["As", "2e", 0.139, 0.25, 0.5645], ["Te", "2e", 0.0977, 0.25, 0.7846], ["Te", "2e", 0.6379, 0.25, 0.8837], ["Te", "2e", 0.6597, 0.25, 0.433]], "relaxed_in": "r²SCAN+rVV10", "starting_structure": "a calculated one from the Alexandria database"}, "ground_state": {"method": "r²SCAN+rVV10", "program": "dft", "energy_above_hull_meV_per_atom": 58, "magnetic_order": "none"}, "notes_on_the_results": {"notes": ["The plasma frequency is 0.79 eV at 15° from a and 1.16 across that direction, with a root mean square of 1.05. On their own k-mesh, these sums have 0.12 states per eV and atom at the Fermi level.", "The resistivity times λ is 124 × 10⁻¹⁶ Ω m² along b, 146 at 15° from the normal to the ab plane and 248 at 15° from a, with a harmonic mean of 158.", "In this method it has few carriers, whose number rests on a slight overlap of the bands, so these figures are only rough."]}, "run_times": {"this_property": ["r²SCAN+rVV10 single point with band energies, 5 runs (12 atoms, 120 k-points): from 18 s (bands at 59 k-points) to 61 s (bands at 320 k-points) on 16 vCPUs (Intel Xeon), summing to 3.2 min.", "BoltzTraP2, band interpolation and Boltzmann transport, 3 runs (12 atoms, 4 bands): from 2 s (59 irreducible k-points) to 3 s (384 irreducible k-points) on 4 vCPUs (Intel Xeon), summing to 8 s.", "Together these used 53 vCPU-minutes."]}}